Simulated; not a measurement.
{"fragment": "CH3C(CH)OH", "formula": "C3H5O", "face": "Ir(100)", "about": "Part of a network of reactions for the thermal atomic layer deposition of Ir on itself. The slab was cut from the crystal at rev-vdW-DF2's lattice (a = 3.859 Å), and is 7.7 Å thick, with its lowest 60% of atoms held. In rev-vdW-DF2 its surface energy is 22% above that of the lowest face that was tried, (111). In rev-vdW-DF2's tests of this slab with Cl, CO and an adatom, a finer k-mesh than the energies' moved an energy of adsorption by up to 0.009 eV (0.5%), a wider cell (where the site was the same) by 0.02 eV (0.9%), and more held layers by 0.06 eV (3.3%), where the percentages are of those energies' mean size. This face is as it was cut. A real clean Ir(100) takes on a denser, nearly hexagonal top layer, which many adsorbates undo, and which wasn't calculated.", "method": "Plane-wave PAW DFT. rev-vdW-DF2 made the structures and vibrations, from starts that learned potentials proposed, and r²SCAN+rVV10, optB88-vdW and RPBE are single points on those structures. optB88-vdW is close kin to rev-vdW-DF2, so their agreement shows little, and RPBE has no dispersion, so it binds large fragments too weakly. A star marks what is adsorbed. Each fragment is alone in its cell on a clean face, where a film that grows is crowded and rough. Energies are electronic, with no zero-point energy unless they say so. The slab is Ir80, with its lowest 48 atoms held, in a cell of 1.19 nm² by 25 Å, with a dipole correction. Its k-mesh is 2×2 shifted for structures and 3×3 shifted for energies, which are extrapolated from a Gaussian smearing of 0.2 eV. Each energy had a search for lower electronic states. rev-vdW-DF2's also tested for a magnet, and the other methods have spin only where it found one. Free molecules and solids were relaxed in rev-vdW-DF2 too, in cells and meshes of their own, and each method has one cutoff for them and the slab. Atoms count as bonded within 1.22 times the sum of their covalent radii plus 0.1 Å, and hollows of different stacking aren't told apart. Wavenumbers are with the slab held still, so by the reduced mass the stretch of a bond to one of its atoms is too low, by up to about half where that atom is much the lighter.", "search": "The learned potential PET-MAD relaxed 112 starts, which were made by docking it at random sites. It then tried 64 changes to the lowest. Another learned potential relaxed 144 more starts. DFT relaxed 4 of the proposed structures.", "known_errors": ["Against 9 binding energies of H, O and small molecules on Ru, Rh and Ir, derived from measurements, the mean absolute error was 0.33 eV (29% of the mean size) in rev-vdW-DF2, 0.49 (43%) in r²SCAN+rVV10, 0.33 (29%) in optB88-vdW and 0.29 (25%) in RPBE. In rev-vdW-DF2, all of them were too strong. RPBE's error is mostly that of NH₃ and two alkanes, which it binds too weakly or not at all. In rev-vdW-DF2, 7 differences between them of over 0.2 eV (0.61 on average) were 25% off, and 100% had the right sign. So rev-vdW-DF2 missed our pass mark (0.2 eV and 25%, with differences under 50% off and 85% right in sign). Trends between faces are barely tested. No measured case had a halogen, a precursor or a large ligand, or was on Mo or a compound.", "A random 75 early fragments were searched again, about three times as hard and from another seed. In rev-vdW-DF2 that found a state over 0.1 eV lower (3% of a mean formation energy) in 6 of them, by at most 0.8 eV. The larger ones among them had had about 50 to 65 starts on PET-MAD, where later ones have 112."], "formation_energy_eV": {"reaction": "3 CH4(g) + H2O(g) → CH3C(CH)OH* + 4.5 H2(g)", "rev-vdW-DF2": 1.83, "r²SCAN+rVV10": 1.94, "optB88-vdW": 1.88, "RPBE": 3.39, "range": "1.56 eV, 69% of their mean size (0.11 eV without RPBE)", "signs": "agree"}, "in_rev-vdW-DF2": {"bonded": "C to 2 Ir; C to 1 Ir; O to 1 Ir", "bonds_to_the_slab_Å": {"C1–Ir(s)": [2.06, 2.1], "C3–Ir(s)": [2.15], "O8–Ir(s)": [2.19]}, "own_bonds_Å": {"C1–H2": 1.1, "C1–C3": 1.5, "C3–C4": 1.52, "C4–H5": 1.1, "C4–H6": 1.1, "C4–H7": 1.1, "C3–O8": 1.49, "O8–H9": 0.98}, "bader_charge_e": -0.26, "bader_charges_e": {"C1": -0.26, "H2": 0.06, "C3": 0.25, "C4": 0.02, "H5": 0.02, "H6": 0.01, "H7": 0.04, "O8": -0.97, "H9": 0.56}, "work_function_eV": {"clean": 5.81, "with_it": 5.13}, "d_band_centre_of_the_bonded_atoms_when_clean_eV": -2.02, "largest_move_of_a_slab_atom_Å": 0.11, "wavenumbers_cm-1": "136 159 193 234 274 307 399 490 524 621 672 711 748 905 1009 1013 1048 1131 1237 1346 1418 1426 2917 2945 2991 3032 3483", "poses_and_their_eV_above_it_on_the_structures_mesh": [["C to 2 Ir; C to 1 Ir; O to 1 Ir", 0.0], ["C to 2 Ir; C to 1 Ir; O to 1 Ir", 0.11], ["C to 2 Ir", 0.15], ["C to 2 Ir; C to 1 Ir", 0.4]], "structure_Å": "C1 0.00 0.00 1.57; H2 -0.69 -0.03 2.43; C3 1.42 0.38 1.88; C4 1.59 1.29 3.08; H5 1.24 0.78 4.00; H6 2.64 1.59 3.22; H7 1.00 2.21 2.95; O8 2.18 -0.88 2.13; H9 3.11 -0.63 2.34; Ir(s) -0.47 -1.42 0.09; Ir(s) -0.52 1.28 0.03; Ir(s) 2.20 1.24 0.07; Ir(s) 2.28 -1.55 0.05"}, "run_times": ["a search for a fragment's poses with the learned potential PET-MAD (89 atoms): 776 s on 16 vCPUs (Intel Xeon).", "relaxations with a learned potential, and not DFT (89 atoms): 27 s on one shared H100.", "rev-vdW-DF2 relaxation of a slab, 5 runs (80 to 89 atoms): 58 to 330 s each on 16 vCPUs (AMD EPYC, Intel Xeon).", "rev-vdW-DF2 single point on a slab, with a search for lower electronic states, 3 runs (80 to 89 atoms): 29 to 641 s each on 16 vCPUs (AMD EPYC).", "r²SCAN+rVV10 single point on a slab, with a search for lower electronic states, 2 runs (80 to 89 atoms): 193 to 260 s each on 16 vCPUs (AMD EPYC, Intel Xeon).", "optB88-vdW single point on a slab, with a search for lower electronic states, 2 runs (80 to 89 atoms): 49 to 84 s each on 16 vCPUs (AMD EPYC, Intel Xeon).", "RPBE single point on a slab, with a search for lower electronic states, 2 runs (80 to 89 atoms): 56 to 83 s each on 16 vCPUs (AMD EPYC, Intel Xeon).", "rev-vdW-DF2 force constants of an adsorbate by finite differences in the DFT code, 2 runs (89 atoms): 836 to 2,211 s each on 16 vCPUs (Intel Xeon)."]}